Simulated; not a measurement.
{"step": "Ti(C6H6)2* → Ti(C6H6)* + C6H6*", "covered_by": "Cl*, 16 in the cell, or 8.8 a nm²", "abbreviations": {"C6H6": "benzene, C6H6"}, "face": "C54-TiSi₂(111)", "about": "Part of a network of reactions for the thermal atomic layer deposition of TiSi2 on itself. The slab was cut from the crystal at rev-vdW-DF2's lattice (a = 4.805, b = 8.267, c = 8.541 Å), and is 6.9 Å thick, with its lowest 42% of atoms held and Si outermost. In rev-vdW-DF2 it had the lowest surface energy of 26 endings of 9 low-index faces that aren't polar, each in its smallest cell, at chemical potentials midway between those of the film's equilibria with its two neighbouring solids. In rev-vdW-DF2's tests of this slab with Cl, CO and an adatom, a finer k-mesh than the energies' moved an energy of adsorption by up to 0.01 eV (1.1%), a wider cell (where the site was the same) by 0.006 eV (0.5%), and more held layers by 0.04 eV (3.5%), where the percentages are of those energies' mean size. The film is taken to be this form of the crystal, though it may grow in another, or be amorphous.", "method": "Plane-wave PAW DFT in our DFT code. rev-vdW-DF2 made the structures and vibrations, from starts that learned potentials proposed, and r²SCAN+rVV10, optB88-vdW and RPBE are single points on those structures. optB88-vdW is close kin to rev-vdW-DF2, so their agreement shows little. RPBE has no dispersion, so it binds large fragments too weakly, to the slab and to each other. A star marks what is adsorbed. Energies are electronic, with no zero-point energy unless they say so. PET-MAD ran with D3 dispersion. The slab is Ti32Si64, with its lowest 40 atoms held, in a cell of 1.82 nm² by 27.5 Å, with a dipole correction. Its k-mesh is 2×2 shifted for structures and 2×2 shifted for energies, which are extrapolated from a Gaussian smearing of 0.2 eV. Each energy had a search for lower electronic states. rev-vdW-DF2's also tested for a magnet, and the other methods have spin only where it found one. In a bond or a structure the slab's atoms are marked (s) and the layer's (l), and z is from the slab's highest atom under the layer alone. Atoms count as bonded within 1.22 times the sum of their covalent radii plus 0.1 Å, and hollows of different stacking aren't told apart. Wavenumbers are with the slab held still, so by the reduced mass the stretch of a bond to one of its atoms is too low, by up to about half where that atom is much the lighter. The layer is held still too, so the stretch of a heavy atom's bond to one of its light atoms can be several times too low. The layer's copies are spectators, and whatever the equation names is added to them. Every structure has that same count, which stay whole on the slab but are arranged anew, and its energy is taken against the layer alone, as its own search arranged it, which needn't be the lowest way. What is added can squeeze the spectators into the rest of a small cell, which can cost more than on a wide face at this coverage. Only a metal atom that is added, bare or in a complex, may bond to spectators, and not if one of its ligands is their like. Any other bond to one counts as another species, and so as another step. Whether such a layer would form, or last at a process's temperature, isn't tested here. Each reactant and product is at its lowest found, in a cell of its own with the whole layer. But Ti(C6H6)2* was sought by landing the free molecule, so a lower form may lie behind a barrier. A path may pass through such a form, and the values still count from the given one.", "the_layer_alone_in_rev-vdW-DF2": {"copies_by_their_bonds": {"Cl to 1 Si": 6, "Cl to 1 Si and 1 Ti": 6, "Cl to 2 Ti": 2, "Cl to 1 Si and 2 Ti": 2}, "it_rebuilds_the_face": "It moves atoms of the slab by up to about 1.2 Å."}, "search": "The learned potential PET-MAD began 64 scans, tried tops in 112 further arrangements of the spectators, and refined the lowest. Another search began from a low pose of Ti(C6H6)2* that DFT had relaxed. DFT tried only the lowest few paths, and a lower one may exist. Moves between sites, of the spectators too, are taken to be faster than the step.", "known_errors": ["Against 15 barriers of small molecules on Ru, Rh, Ir and NiAl, derived from measurements (three are those of functionals that match molecular beams, one of them RPBE), the mean absolute error was 0.41 eV (46% of the mean size) in rev-vdW-DF2, 0.50 (55%) in r²SCAN+rVV10, 0.35 (39%) in optB88-vdW and 0.16 (18%) in RPBE. On average rev-vdW-DF2 put the 7 from the gas 0.56 eV (77%) too low, the 5 splittings on the surface 0.29 eV (31%) too low and the 3 recombinations 0.28 eV (22%) too high. In rev-vdW-DF2, 29 differences between them of over 0.2 eV (0.87 on average) were 58% off, and 86% had the right sign. So rev-vdW-DF2 missed our pass mark (0.2 eV and 25%, with differences under 50% off and 85% right in sign). RPBE met it. Trends between faces are barely tested. No measured case had a halogen, a precursor or a large ligand, or was on Mo or a silicide.", "In all 26 whole reactions that were checked against tabulated enthalpies (of metal halides, carbonyls and RuO₄), all four methods put the way from the gaseous precursor to the film too far uphill, by a mean 1.6 to 1.9 eV a molecule (47% to 57% of the mean size). Their spread doesn't show this error, and how it's shared among the steps is unknown.", "That check is of clean faces. Among spectators only two values were checked, water's binding among O on Ru and CO's barrier to burning among O on Rh (with 0.44 of a layer, against the measured 0.5), and the mean absolute error was 0.18 eV (20% of the mean size) in rev-vdW-DF2, 0.33 (37%) in r²SCAN+rVV10, 0.18 (21%) in optB88-vdW and 0.27 (30%) in RPBE. These are too few for a pass.", "A lower arrangement may exist. A fragment that is no step's reactant has seldom had such a start.", "Of 161 random states and tops on covered faces, a search twice as long from another seed found one lower by over 0.1 eV for 29 (18%), by 1.12 eV at most, and only a higher one for 25. It found one for 1 of the 2 that had none.", "In 14 random cases with no spin in the narrower cells, VASP's r²SCAN+rVV10 gave the saddles' heights over their two ends within 0.008 eV of this program's on average (1.0% of their mean size), and 0.04 eV at worst."], "outcome": "The top is a saddle that was converged on DFT's forces, with a negative curvature along its mode. DFT relaxations from its two sides gave the structures before and after it. Those could stop at 0.05 eV/Å, so either may be a shelf and no true minimum. It's the highest point of a path of several stages, not all of which DFT followed. The reactants are still whole on both sides of this saddle, so it only changes how they're bound. ", "top_above_the_reactants_eV": {"covered": {"rev-vdW-DF2": 0.44, "r²SCAN+rVV10": 0.29, "optB88-vdW": 0.2, "RPBE": 0.48, "range": "0.28 eV, 79% of their mean size (0.24 eV without RPBE)"}, "clean": {"rev-vdW-DF2": 0.8, "r²SCAN+rVV10": 0.65, "optB88-vdW": 0.72, "RPBE": 0.62}}, "top_above_the_free_molecule_eV": {"covered": {"rev-vdW-DF2": -0.89, "r²SCAN+rVV10": -1.15, "optB88-vdW": -1.49, "RPBE": 0.35, "range": "1.84 eV, 190% of their mean size (0.60 eV without RPBE)", "signs": "differ, but only by RPBE's"}, "clean": {"rev-vdW-DF2": -0.26, "r²SCAN+rVV10": -0.51, "optB88-vdW": -0.44, "RPBE": 0.86}}, "rise_of_the_top_from_the_clean_face_eV": {"rev-vdW-DF2": -0.63, "r²SCAN+rVV10": -0.65, "optB88-vdW": -1.05, "RPBE": -0.52, "range": "0.53 eV, 74% of their mean size (0.42 eV without RPBE)", "signs": "agree"}, "rates": {"about": "By transition-state theory, at kT/h over the highest in free energy of the top and the two sides, with no tunnelling, diffusion or count of equivalent paths. Where two fragments meet, a constant is per site, and is to be multiplied by both coverages. The adsorbate's atoms vibrate harmonically on a rigid slab, with imaginary modes and those under 50 cm⁻¹ raised to that, which understates the entropy of what is loosely bound. They leave out the layer's own vibrations and the entropy of its arrangements. The products apart have no energy here, so no rise to them is counted.", "°C": [200, 300, 400], "forward": {"rev-vdW-DF2_zero_point_change_to_the_top_eV": 0.0, "rev-vdW-DF2_prefactor_over_the_top_at_300_°C_per_s": "4.1e+12", "log10_rate_constant_per_s": {"rev-vdW-DF2": [8.0, 8.8, 9.4], "r²SCAN+rVV10": [9.6, 10.1, 10.5], "optB88-vdW": [10.5, 10.9, 11.1], "RPBE": [7.6, 8.5, 9.1], "range": [2.9, 2.4, 2.0], "range_without_RPBE": [2.5, 2.1, 1.7]}}, "from_the_gas": {"about": "Of an ideal gas that is trapped at every collision, and then either leaves or takes this step, on 15 sites a nm². It assumes a free way to where the path begins, which may be a ready hole in the layer, so the real chance may be orders of magnitude lower.", "collisions_per_site_and_s_at_10_Pa": [5700.0, 5100.0, 4700.0], "log10_chance_per_collision_if_the_way_in_is_free": {"rev-vdW-DF2": [0.0, 0.0, -0.1], "r²SCAN+rVV10": [0.0, 0.0, 0.0], "optB88-vdW": [0.0, 0.0, 0.0], "RPBE": [-10.4, -9.4, -8.7], "range": [10.4, 9.4, 8.7], "range_without_RPBE": [0.0, 0.0, 0.1]}}}, "in_rev-vdW-DF2": {"apart": {"Ti(C6H6)2*": "it lies clear of the slab; Ti to a spectator's Cl"}, "along_the_path": {"before": {"eV_against_the_top_on_the_structures_mesh": -0.16, "parting_Ti1–C2_Å": 2.43, "bonded": "no bond to the slab; Ti to a spectator's Cl (×2)"}, "top": {"eV_against_the_top_on_the_structures_mesh": 0.0, "parting_Ti1–C2_Å": 2.45, "bonded": "it lies clear of the slab; Ti to a spectator's Cl (×2)"}, "after": {"eV_against_the_top_on_the_structures_mesh": -0.32, "parting_Ti1–C2_Å": 2.69, "bonded": "it lies clear of the slab; Ti to a spectator's Cl (×2)"}}, "at_the_top": {"bonds_to_the_slab_Å": "none, and the nearest contact is 2.77 Å", "own_bonds_Å": {"Ti1–C2": 2.45, "Ti1–C4": 2.52, "C2–C4": 1.42, "C4–C6": 1.4, "C6–C8": 1.4, "C8–C10": 1.41, "Ti1–C12": 2.67, "C2–C12": 1.4, "C10–C12": 1.4, "Ti1–C14": 2.38, "Ti1–C16": 2.3, "C14–C16": 1.45, "Ti1–C18": 2.46, "C16–C18": 1.42, "Ti1–C20": 2.43, "C18–C20": 1.39, "Ti1–C22": 2.28, "C20–C22": 1.43, "Ti1–C24": 2.4, "C14–C24": 1.39, "C22–C24": 1.43}, "bader_charge_e": 1.31, "bader_charges_e": {"Ti1": 1.55, "C2": -0.11, "C4": -0.1, "C6": -0.04, "C8": -0.03, "C10": -0.05, "C12": -0.05, "C14": -0.1, "C16": -0.16, "C18": -0.08, "C20": -0.11, "C22": -0.17, "C24": -0.06}, "work_function_eV": {"the_layer_alone": 5.46, "with_it": 3.77}, "moment_of_the_cell_μB": 0.31, "wavenumbers_cm-1": "114i 54 68 81 82 91 104 126 136 171 184 200 235 272 315 373 385 398 427 573 587 593 595 617 663 718 751 801 850 855 866 873 941 954 961 968 974 977 980 982 998 1002 1018 1024 1036 1107 1133 1143 1150 1155 1160 1314 1330 1340 1342 1413 1438 1451 1455 1457 1532 1539 1552 3073 3084 3089 3095 3097 3103 3106 3109 3115 3130 3131 3132", "to_the_nearest_spectators_Å": ["Ti1–Cl(l) 2.45", "Ti1–Cl(l) 2.48", "H5–Cl(l) 2.60"], "structure_Å": "Ti1 0.00 0.00 3.57; C2 0.31 2.38 3.09; H3 -0.09 2.66 2.11; C4 -0.53 2.38 4.22; H5 -1.58 2.66 4.12; C6 0.01 2.08 5.48; H7 -0.64 2.11 6.36; C8 1.36 1.74 5.61; H9 1.76 1.50 6.59; C10 2.19 1.69 4.48; H11 3.24 1.41 4.56; C12 1.67 2.05 3.23; H13 2.33 2.06 2.36; C14 -1.12 -2.09 3.74; H15 -1.90 -2.45 3.07; C16 -1.48 -1.23 4.84; H17 -2.52 -1.00 5.03; C18 -0.47 -0.95 5.80; H19 -0.74 -0.45 6.73; C20 0.86 -1.20 5.50; H21 1.64 -0.89 6.20; C22 1.25 -1.78 4.25; H23 2.29 -1.97 4.01; C24 0.21 -2.39 3.48; H25 0.48 -2.99 2.62; Cl(l) 0.99 -0.31 1.35; Cl(l) -2.06 0.34 2.23; Cl(l) -2.54 3.88 2.03"}}, "notes": ["Ti(C6H6)2* is bound differently on the clean face (Ti to 1 Si), so the two faces' values are of unlike states.", "On the clean face, the saddle's mode hardly changes the reacting Ti–C distance, so it's mainly another motion, such as a turn, a slide or an approach to the slab.", "The two faces' tops are bound in unlike ways, so their difference includes a change of path."], "doubts": ["The barrier to getting through the layer from the gas has no estimate here, and may be what limits this step.", "Some of these results are doubtful; see the notes after them."], "notes_on_the_results": {"doubts": ["Ti(C6H6)2*, with the layer, moves an atom of the slab by about 1.33 Å, so it doesn't simply lie on the face as that was cut.", "In rev-vdW-DF2 2 of 3 starts of Ti(C6H6)2* didn't stay as they were. The lowest of those moved an atom of the surface by 1.9 Å, 0.05 eV below the given state, which may be short-lived.", "The top, with the layer, moves an atom of the slab by about 1.39 Å, so it doesn't simply lie on the face as that was cut."]}, "run_times": ["a search for a fragment's layers with the learned potential PET-MAD (128 atoms): 3,250 s on 16 vCPUs (AMD EPYC).", "anneals by molecular dynamics, and relaxations with a learned potential, and not DFT (112 atoms): 88 s on one shared H100.", "relaxations with a learned potential, and not DFT (112 atoms): 1 s on one shared H100.", "rev-vdW-DF2 relaxation of a slab in our DFT code, 5 runs (112 atoms): 82 to 538 s each on 16 vCPUs (AMD EPYC, Intel Xeon).", "rev-vdW-DF2 single point on a slab in our DFT code, with a search for lower electronic states, 4 runs (112 to 137 atoms): 35 to 377 s each on 16 vCPUs (AMD EPYC, Intel Xeon).", "a search for a fragment's poses with the learned potential PET-MAD (121 atoms): 1,454 s on 16 vCPUs (AMD EPYC).", "a search for a step's saddles with the learned potential PET-MAD, 3 runs (121 to 137 atoms): 2,450 to 6,373 s each on 16 vCPUs (AMD EPYC, Intel Xeon).", "a search for a fragment's poses among spectators with the learned potential PET-MAD (137 atoms): 1,527 s on 16 vCPUs (AMD EPYC).", "rev-vdW-DF2 search for a saddle and its ends in our DFT code, with the learned potential PET-MAD choosing the steps (137 atoms): 15,811 s on 16 vCPUs (Intel Xeon).", "r²SCAN+rVV10 single point on a slab in our DFT code, with a search for lower electronic states, 2 runs (112 to 137 atoms): 102 to 867 s each on 16 vCPUs (AMD EPYC, Intel Xeon).", "optB88-vdW single point on a slab in our DFT code, with a search for lower electronic states, 2 runs (112 to 137 atoms): 84 to 1,229 s each on 16 vCPUs (Intel Xeon).", "RPBE single point on a slab in our DFT code, with a search for lower electronic states, 2 runs (112 to 137 atoms): 30 to 438 s each on 16 vCPUs (AMD EPYC, Intel Xeon).", "rev-vdW-DF2 force constants of an adsorbate by finite differences in our DFT code, 5 runs (137 atoms): 1,276 to 5,751 s each on 16 vCPUs (AMD EPYC, Intel Xeon)."]}